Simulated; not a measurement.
{"formula": "EuCrF6", "space_group": "Fm-3m", "property": "Bader charges", "method": {"name": "r²SCAN+U (U = 1 eV on Cr), with Bader's analysis of the density", "program": "our DFT code", "known_error": "In our tests on over 100 crystals, our DFT code's and VASP's mean charges of an element differed by 0.01 e in the median, and by about 0.3 e at most, in perchlorates, where our DFT code's match a calculation with all the electrons."}, "notes": ["A Bader charge is not an oxidation state: in a salt it's usually smaller, and in an alloy it also counts how the atoms share the space.", "Our own script averages the atoms' charges, and gives any maximum of the density on a bond between two like atoms of a non-metal or metalloid to those atoms.", "The remaining notes are on the crystal's structure and ground state.", "r²SCAN puts Eu's filled 4f levels too high, which narrows the gap of a compound of divalent Eu or closes it, and its volume can be 5% too small. It also binds trivalent Eu too weakly, by about 0.6 eV for each Eu atom beyond its usual error, in our test against measurement.", "Beside the open 4f shell of trivalent Ce, Eu or Yb, the gap in r²SCAN+U usually opens at the 4f levels, and was 4 to 8 times too narrow in our tests on five oxides.", "r²SCAN+U can choose the wrong magnetic order, or give one to a crystal that really has none."], "caution": "The crystal's structure or ground state is in some doubt; see the notes after the results.", "structure": {"cell": {"a": 8.274}, "sites": [["Eu", "4a", 0, 0, 0], ["Cr", "4b", 0.5, 0.5, 0.5], ["F", "24e", 0.27, 0, 0]], "relaxed_in": "r²SCAN+U (U = 1 eV on Cr)", "starting_structure": "a calculated one, made by putting other elements into a structure from the Materials Project or the Crystallography Open Database and relaxing it with the learned potential PET-OMat"}, "values": {"mean_charges_e": {"Eu": 2.34, "Cr": 2.12, "F": -0.74}, "mean_basin_volumes_Å3": {"Eu": 15.7, "Cr": 7.4, "F": 16.6}}, "ground_state": {"method": "r²SCAN+U", "program": "our DFT code", "energy_above_hull_meV_per_atom": 59, "magnetic_order": "ferromagnetic", "kind_of_order_is_decided_in_this_method": false}, "notes_on_the_results": {"notes": ["The basins leave out 13% of the cell, where the density is under 0.001 electrons per bohr³.", "The remaining notes are on the crystal's structure and ground state.", "Another structure of this formula, one built by analogy in space group R-3, lies 10 meV per atom below the crystal.", "Its Eu has a moment of about 6 μB, which marks it as trivalent, or nearly so. The real trivalent ion has no moment in its ground state, since its orbital moment, which is left out here, cancels its spin. r²SCAN+U also puts its one empty majority-spin 4f level at or just above the Fermi level, which closes any real gap or makes it far too narrow.", "The magnetic order is undecided, since the lowest states are too close to rank with confidence.", "A distortion to a lower symmetry strains the crystal by up to 0.9%, which is averaged out in the structure that is given."]}, "run_times": {"this_property": ["Our DFT code, r²SCAN+U single point with Bader charges (8 atoms, 7×7×7 k-mesh, spin-polarised): 59 s on 4 vCPUs (Intel Xeon)."]}}